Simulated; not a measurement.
{"formula": "SrCa2Rh", "space_group": "Pnma", "property": "Bader charges", "method": {"name": "r²SCAN, with Bader's analysis of the density", "program": "our DFT code", "known_error": "In our tests on over 100 crystals, our DFT code's and VASP's mean charges of an element differed by 0.01 e in the median, and by about 0.3 e at most, in perchlorates, where our DFT code's match a calculation with all the electrons."}, "notes": ["A Bader charge is not an oxidation state: in a salt it's usually smaller, and in an alloy it also counts how the atoms share the space.", "Our own script averages the atoms' charges, and gives any maximum of the density on a bond between two like atoms of a non-metal or metalloid to those atoms.", "Electrons between the atoms, as in an electride, count as an atom's unless the density has a maximum there."], "caution": "The crystal's structure or ground state is in some doubt; see the notes after the results.", "values": {"mean_charges_e": {"Sr": 1.04, "Ca": 1.03, "Rh": -3.09}, "mean_basin_volumes_Å3": {"Sr": 25.8, "Ca": 21.4, "Rh": 57.7}}, "structure": {"cell": {"a": 7.894, "b": 9.75, "c": 6.563}, "sites": [["Sr", "4c", 0.0413, 0.25, 0.1311], ["Ca", "8d", 0.1647, 0.0705, 0.6573], ["Rh", "4c", 0.3803, 0.25, 0.931]], "relaxed_in": "r²SCAN", "starting_structure": "a calculated one from the Alexandria database"}, "ground_state": {"method": "r²SCAN", "program": "our DFT code", "energy_above_hull_meV_per_atom": 34, "magnetic_order": "none"}, "notes_on_the_results": {"notes": ["The remaining notes are on the crystal's structure and ground state.", "Another structure of this formula, one from Alexandria in space group Cmcm, lies 8 meV per atom below the crystal.", "No moments are counted, by the atomic spheres and the net moment, but the run that gives the ground state's energy is spin-polarised, which the real crystal may not be. Its spin density's absolute value adds up to 0.12 μB per atom. Other results here may be for a state without spin."]}, "run_times": {"this_property": ["Our DFT code, r²SCAN single point with Bader charges, 2 runs (16 atoms, 180 k-points, spin-polarised): 98 s to 1.9 min each on 16 vCPUs (AMD EPYC)."]}}